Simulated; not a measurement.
{"material": "amorphous Al₄₀Hf₃₈La₂₂ oxide", "nominal_atomic_percent": {"Al": 14.87, "Hf": 14.13, "La": 8.18, "O": 62.83}, "how_its_cells_were_made": "The learned potential PET-MAD-S 1.6 cooled 6 melts of about 100 atoms (starting temperature 3800 to 4400 K) at 84 to 97 K/ps, with its pressure corrected to DFT's, to 45% of their starting temperature, and then to 300 K in a few ps. VASP, in r²SCAN+rVV10 without spin, then relaxed each glass's atoms and volume at 0 K. Springs kept the hot anions from pairing. So fast a quench leaves more disorder than a real glass has, and the composition may really crystallise or unmix.", "cells": 6, "density": {"method": "The volume that VASP's r²SCAN+rVV10 gave after the learned potential's quench.", "known_error": "It was 4% from the measured density (root mean square) in 45 oxide glasses and dense films.", "g_per_cm3": 6.62}, "thermal_conductivity": {"method": "Calculated by the harmonic theory of Allen and Feldman, in r²SCAN+rVV10 without spin, by our plane-wave PAW DFT code. That relaxed each cell's atoms again at its volume, to 0.003 eV/Å, and found its force constants by perturbation theory, at 500 eV and Γ. They were interpolated to 4×4×4 wavevectors, with the long-ranged forces of the Born charges. A mode's diffusivity sums its couplings to the others by the heat flux, and we gave that sum's delta function a Gaussian's standard deviation of 1.2 meV, which is four spacings of the lower half of the modes. The modes have Bose–Einstein statistics, and the structure is frozen at every temperature. Anharmonicity, the long free paths of sound waves, any electrons' heat and a film's interfaces are left out.", "known_error": "It usually reads low, and it failed its check on films. For about 55 bulk oxide glasses at room temperature, it gave a median 0.8 of the measured value, and 0.65 to 1.1 for eight in ten. About a quarter of those were measured as diffusivities, which we multiplied by our own heat capacities. For 19 oxide and nitride films the median was 0.8 too, but that range was 0.5 to 1.6, and it predicted the changes between one laboratory's films no better than assuming none. In–Zn and In–Ga–Zn oxides read 0.45 to 0.75, and no oxide of Hf or Zr could be checked. Other temperatures are nearly unchecked, and the cold values can be much lower still, as Si₃N₄'s was at 100 K.", "numerical_tests": "In tests on three to fourteen oxide cells each, other k-points, a higher cutoff or HSE06 moved the value at 300 K by under 2%. Twice the atoms moved Al₂O₃'s by 2%, and SiO₂'s by −1 ± 8%. VASP's force constants, with our own sum, agreed within 3% in two cells.", "cautions": ["Some of these results are doubtful; see the notes after them."], "at_300_k_w_per_m_k": 0.801, "its_standard_error_over_the_cells": 0.01, "by_cell_at_300_k_w_per_m_k": {"1": 0.788, "2": 0.827, "3": 0.787, "4": 0.839, "5": 0.817, "6": 0.749}, "thermal_diffusivity_at_300_k_mm2_per_s": 0.335, "by_temperature_w_per_m_k": {"100 K": 0.368, "150 K": 0.526, "200 K": 0.647, "250 K": 0.736, "300 K": 0.801, "400 K": 0.883, "500 K": 0.93, "600 K": 0.958}, "notes_on_the_results": {"cautions": ["In cell 1, some interpolated modes away from Γ are imaginary, and are left out."]}}, "minimum_thermal_conductivity": {"method": "Cahill and Pohl's formula, for comparison, with the speeds of sound from Voigt's averages of VASP's r²SCAN+rVV10 elastic constants. For those a learned potential proposed how the ions follow a strain.", "known_error": "For about 75 oxides and nitrides, the value at 300 K was a median 1.0 times the measured one, and 0.7 to 1.6 for eight in ten. Such cells' Young's moduli average about a fifth under the measured ones, so the speeds are probably a tenth low.", "longitudinal_and_transverse_speeds_km_per_s": [5.18, 2.71], "at_300_k_w_per_m_k": 0.96, "at_high_temperature_w_per_m_k": 1.1}, "thermodynamics": {"method": "Our harmonic sums over the same r²SCAN+rVV10 modes of our DFT code, at constant volume.", "known_error": "They weren't checked against measurements. They leave out anharmonicity, expansion, the glass transition and the configurational entropy.", "heat_capacity_j_per_g_k": {"100 K": 0.145, "150 K": 0.22, "200 K": 0.28, "250 K": 0.327, "300 K": 0.362, "400 K": 0.407, "500 K": 0.434, "600 K": 0.45}, "vibrational_entropy_at_300_k_j_per_k_and_mole_of_atoms": 19.0, "zero_point_energy_mev_per_atom": 72.5}, "vibrations": {"method": "Our sums over the same harmonic r²SCAN+rVV10 modes and Allen–Feldman diffusivities of our DFT code, with the cells pooled. A participation ratio is 1 where all atoms share a mode's energy equally.", "known_error": "They weren't checked against measurements. In four cells of various glasses, VASP's wavenumbers agreed within about 5 cm⁻¹ (root mean square). So small a cell describes the lowest band poorly, and overstates a localised mode's participation ratio.", "columns": ["per cent of the modes", "their mean diffusivity in mm²/s", "per cent of the conductivity at 300 K", "their mean participation ratio at Γ", "per cent of the infrared intensity at Γ, by the Born charges of every cell"], "by_wavenumber_per_cm": {"0 to 100": [9.1, 0.509, 18.8, 0.18, 1.3], "100 to 200": [16.9, 0.34, 22.5, 0.29, 6.6], "200 to 300": [15.0, 0.313, 16.9, 0.4, 15.0], "300 to 400": [14.3, 0.332, 15.3, 0.39, 18.2], "400 to 500": [13.0, 0.313, 11.4, 0.36, 17.1], "500 to 600": [11.1, 0.293, 7.7, 0.31, 16.3], "600 to 700": [8.3, 0.262, 4.2, 0.27, 10.6], "700 to 800": [7.2, 0.217, 2.4, 0.21, 8.6], "800 to 900": [4.5, 0.148, 0.8, 0.1, 5.2], "900 to 1000": [0.7, 0.09, 0.1, 0.04, 1.0], "1000 to 1100": [0.1, 0.019, 0.0, 0.02, 0.1]}}, "dielectric_response": {"method": "Perturbation theory in r²SCAN+rVV10 by our DFT code, on a shifted 2×2×2 mesh, with the ions' part from the harmonic modes at Γ. One soft mode can dominate that part in a cell, so these are medians over every cell.", "known_error": "These weren't themselves checked against measurements. In 356 oxide cells both constants were a median 2% above those of a method in VASP, whose static constant erred by about 25% against measured oxides. That one was 1.6 to 1.8 times too high for five of nine films with much La or Zr, and only 0.4 to 0.6 of the four highest measured constants, those of Nb₂O₅, SrTa₂O₆, LaLuO₃ and a bismuth borate.", "electronic_dielectric_constant": 3.77, "static_dielectric_constant": 17.3, "mean_born_charges_e": {"Al": 2.87, "Hf": 4.76, "La": 4.14, "O": -2.28}}, "run_times": ["r²SCAN+rVV10 relaxation, perturbation theory with a field and Allen–Feldman sums in our DFT code, 6 runs (97 to 102 atoms): 524 to 728 s each on 16 vCPUs (AMD EPYC)."]}